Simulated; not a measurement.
{"formula": "LuYO3", "space_group": "P6_3/mmc", "property": "phonon spectrum", "method": {"name": "harmonic phonons by finite displacements in r²SCAN", "program": "Our DFT code for the forces and phonopy 4.13 for the interpolation, with our own scripts for the force constants and sums", "known_error": "In our tests of r²SCAN, 11 of 136 crystals with a measured structure had an imaginary mode, and in 7 crystals whose lowest mode was at 20i to 73i cm⁻¹, VASP's lay within 9 cm⁻¹ of it."}, "notes": ["The force constants are from frozen waves at 8 distinct wavevectors, on a superlattice that is at least 14 Å across.", "The LO–TO splitting is from Born charges and ε∞ found by perturbation theory in our DFT code with r²SCAN.", "The optical frequencies at Γ are without the shift of the longitudinal modes.", "The zone's boundary is listed only where a wave doubles the cell.", "The dispersion's lines are in the reciprocal axes of the conventional cell, and run from Γ up to the wave that doubles the primitive cell. A point with * is interpolated, which is least sure for the lowest branches, and can make a real mode imaginary. At ζ = 0 the longitudinal modes have their shift for that direction. A mode with * that lies below the lowest calculated one may be the interpolation's own error.", "A negative frequency is an imaginary one.", "Wavevectors q are in the reciprocal axes of the conventional cell.", "The remaining notes are on the crystal's structure and ground state.", "The gap in r²SCAN is typically 20 to 30% too narrow, by our tests."], "caution": "Some of these results are doubtful; see the notes after them.", "values": {"has_imaginary_modes": true, "most_imaginary_frequency_cm-1": -84, "most_imaginary_at": "q = (1/4, 1/4, 0)", "highest_frequency_cm-1": 654, "optical_frequencies_at_gamma_cm-1": [59, 59, 75, 82, 82, 93, 93, 97, 165, 247, 262, 262, 271, 271, 316, 372, 372, 379, 379, 437, 549, 549, 549, 549, 601, 605, 611], "highest_longitudinal_frequency_at_gamma_cm-1": 653, "frequencies_at_zone_boundary_cm-1": {"M": [-76, 89, 92, 112, 113, 119, 143, 145, 186, 187, 210, 213, 252, 287, 312, 326, 328, 330, 341, 341, 407, 438, 471, 497, 501, 501, 509, 515, 636, 636], "A": [39, 39, 39, 39, 67, 67, 89, 89, 89, 89, 164, 164, 266, 266, 266, 266, 322, 322, 376, 376, 376, 376, 549, 549, 549, 549, 603, 603, 610, 610], "L": [46, 46, 90, 90, 118, 118, 144, 144, 185, 185, 212, 212, 275, 275, 316, 316, 331, 331, 337, 337, 422, 422, 487, 487, 501, 501, 512, 512, 636, 636]}, "dispersion_cm-1": {"(ζ, 0, 0)": {"ζ = 0": [0, 0, 0, 59, 59, 75, 82, 82, 93, 93, 97, 165, 247, 262, 271, 271, 316, 372, 372, 379, 379, 421, 437, 549, 549, 549, 601, 605, 611, 653], "ζ = 1/4": [-25, 63, 71, 77, 102, 119, 122, 122, 145, 171, 177, 189, 198, 257, 280, 292, 327, 335, 357, 367, 407, 432, 455, 489, 526, 526, 564, 568, 647, 651], "ζ = 1/2": [-76, 89, 92, 112, 113, 119, 143, 145, 186, 187, 210, 213, 252, 287, 312, 326, 328, 330, 341, 341, 407, 438, 471, 497, 501, 501, 509, 515, 636, 636]}, "(ζ, ζ, 0)": {"ζ = 0": [0, 0, 0, 59, 59, 75, 82, 82, 93, 93, 97, 165, 247, 262, 271, 271, 316, 372, 372, 379, 379, 421, 437, 549, 549, 549, 601, 605, 611, 653], "ζ = 1/3*": [-99, 106, 113, 113, 145, 145, 180, 196, 202, 203, 217, 217, 225, 225, 295, 330, 330, 342, 342, 347, 457, 457, 476, 476, 477, 484, 499, 499, 632, 632], "ζ = 1/2": [-76, 89, 92, 112, 113, 119, 143, 145, 186, 187, 210, 213, 252, 287, 312, 326, 328, 330, 341, 341, 407, 438, 471, 497, 501, 501, 509, 515, 636, 636]}, "(0, 0, ζ)": {"ζ = 0": [0, 0, 0, 59, 59, 82, 82, 93, 93, 97, 164, 165, 262, 262, 271, 271, 316, 327, 372, 372, 379, 379, 549, 549, 549, 549, 601, 605, 608, 611], "ζ = 1/4*": [21, 21, 36, 53, 53, 85, 85, 89, 92, 92, 164, 165, 263, 263, 270, 270, 318, 326, 373, 373, 378, 378, 549, 549, 549, 549, 601, 604, 609, 611], "ζ = 1/2": [39, 39, 39, 39, 67, 67, 89, 89, 89, 89, 164, 164, 266, 266, 266, 266, 322, 322, 376, 376, 376, 376, 549, 549, 549, 549, 603, 603, 610, 610]}}, "density_of_states": {"bin_width_cm-1": 40, "percent_of_modes": [1, 4, 14, 7, 8, 7, 5, 5, 12, 3, 5, 5, 9, 5, 2, 4, 3], "percent_imaginary": 2.0}, "mean_frequency_cm-1": null, "zero_point_energy_meV_per_atom": null, "vibrational_entropy_J_per_K_mol_atoms": null, "isochoric_heat_capacity_J_per_K_mol_atoms": null}, "structure": {"cell": {"a": 3.648, "c": 12.694}, "sites": [["Lu", "2c", "1/3", "2/3", 0.25], ["Y", "2a", 0, 0, 0], ["O", "2b", 0, 0, 0.25], ["O", "4f", "1/3", "2/3", 0.0782]], "relaxed_in": "r²SCAN", "starting_structure": "a calculated one from the Materials Project"}, "ground_state": {"method": "r²SCAN", "program": "our DFT code", "energy_above_hull_meV_per_atom": 75, "magnetic_order": "none"}, "notes_on_the_results": {"notes": ["There are imaginary modes at 3 of the 8 wavevectors that were calculated. The lowest calculated mode is 84i cm⁻¹ at q = (1/4, 1/4, 0). It has 56% of its kinetic energy on Y and 43% on O, and moves the atoms mostly along c. O moves furthest. So the crystal would distort at 0 K, unless zero-point motion prevents it. Heat can make such a structure stable, which harmonic phonons can't show.", "The sums over the modes don't count as values, since they need every mode to be real. With every imaginary mode, which is 2.0% of all, taken as a real one of the same size, the sums over the zone give a mean frequency of 306 cm⁻¹, a zero-point energy of 57.0 meV per atom, and at 298 K an entropy of 23.2 and a heat capacity of 20.2 J/(K·mol of atoms).", "The remaining notes are on the crystal's structure and ground state.", "Another structure of this formula, one built by analogy with a form of TmYO₃, in space group C2, lies 73 meV per atom below the crystal."]}, "run_times": {"this_property": ["Our DFT code, r²SCAN single point, 23 runs: from 8 s (10 atoms, 96 k-points) to 28 s (20 atoms, 48 k-points) on 4 vCPUs (AMD EPYC), summing to 8.6 min.", "Our DFT code, r²SCAN single point, 19 runs (40 atoms, 24 k-points): 15 to 29 s each on 16 vCPUs, summing to 6.4 min.", "Our DFT code, r²SCAN DFPT permittivity and Born charges with their ground state (10 atoms, 98 k-points, further k-points of its own for the field's response): 35 s on 4 vCPUs (Intel Xeon Platinum 8488C).", "phonopy, phonon spectrum and thermal properties from given force constants (10 atoms): 2 s on 4 vCPUs (AMD EPYC).", "phonopy, phonon density of states from given force constants (10 atoms): 2 s on 4 vCPUs (AMD EPYC).", "phonopy, phonon dispersion from given force constants (10 atoms): 1 s on 4 vCPUs (AMD EPYC).", "Together these used 2.3 vCPU-hours."]}}